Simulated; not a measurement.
{"formula": "Si2BP", "space_group": "I-42d", "property": "surface energy and band edges", "of": {"face": "(1 0 1)", "terminations": ["half a plane of Si, with P at 0.55 Å beneath it as cut", "half a plane of Si, with P at 0.55 Å beneath it as cut"]}, "method": {"name": "r²SCAN on a slab, with HSE06 for the band edges that are marked so", "program": "dft", "known_error": "In our tests on ten faces, ionisation energies were on average 0.4 eV off in HSE06 and 0.8 in r²SCAN, and up to 1.1 and 1.7 too low (MgO), and seven faces' affinities 0.3 and 0.4 eV off on average, and up to 0.9 and 1.2; the surface energy is untested."}, "notes": ["The band edges are the crystal's own, and leave out the face's states in the gap, which either side may hold.", "The cut leaves half of one plane on each side, and a face that ends in a whole plane can have very different values.", "The cut breaks 10.9 Si–P (2.29 Å) and 3.6 Si–B (2.01 Å) bonds per nm², for the two new faces together.", "The slab's two sides end in the same planes, but their atoms may lie differently, so its energy and stress are their means, and any pair of numbers has one for each.", "The slab is bare and stoichiometric. A learned potential (PET-OMat) chose its cut and starting positions, from which r²SCAN relaxed it, with its middle held. A reconstruction may have been missed."], "caution": "Some of these results are doubtful; see the notes after them.", "structure": {"cell": {"a": 4.966, "c": 9.861}, "sites": [["Si", "8d", 0.2011, 0.25, 0.125], ["B", "4a", 0, 0, 0], ["P", "4b", 0, 0, 0.5]], "relaxed_in": "r²SCAN", "starting_structure": "a calculated one from the Alexandria database", "slab": {"atoms": 80, "thickness_A": 22.2, "surface_cell": {"a": 6.05, "b": 9.27, "gamma": 102.3}}}, "values": {"mean_surface_energy_J_per_m2": 1.77, "ionisation_energy_eV": [5.19, 5.08], "electron_affinity_eV": [4.64, 4.53], "ionisation_energy_hse06_eV": [5.42, 5.3], "electron_affinity_hse06_eV": [4.47, 4.35], "empty_surface_states_below_conduction_bottom_eV": 0.11, "mean_tensile_surface_stress_averaged_over_directions_N_per_m": 3.5, "outer_atoms_move_out_from_slab_middle_A": [{"Si": -0.63}, {"Si": -0.62}]}, "ground_state": {"method": "r²SCAN", "program": "dft", "energy_above_hull_meV_per_atom": 38, "magnetic_order": "none"}, "notes_on_the_results": {"notes": ["Relaxing moves Si atoms by up to 1.1 Å, so the values are of a face that has rearranged, and may no longer end as it was cut.", "Another cut of this face gives 1.78 J/m², as the mean of its two sides.", "Another cut of this face gives 1.81 J/m².", "The remaining notes are on the crystal's structure and ground state.", "At its size, the gap in r²SCAN is typically 20 to 40% too narrow, by our tests, and can be under half the real one."]}, "run_times": {"this_property": ["The learned potential PET-OMat, first guess at the structure, which DFT may not use (8 atoms): 8 s on 4 vCPUs (Intel Xeon).", "The learned potential PET-OMat, screening and relaxations of candidate slabs, 3 runs (at most 128 atoms): from 65 s (1 face) to 4.5 min (13 faces) on 16 vCPUs (AMD EPYC), summing to 7.2 min.", "r²SCAN single point, 23 runs: from 9 s (24 atoms, 25 k-points, cell with vacuum) to 4.5 min (80 atoms, 66 k-points, cell with vacuum) on 16 vCPUs, summing to 19 min.", "r²SCAN single point, 6 runs: from 12 s (8 atoms, 252 k-points) to 2.9 min (8 atoms, 1,656 k-points) on 4 vCPUs (Intel Xeon), summing to 4.8 min.", "r²SCAN single point, 5 runs: from 13 s (16 atoms, 144 k-points) to 72 s (32 atoms, 20 k-points, cell with vacuum) on 4 vCPUs, summing to 3.5 min.", "r²SCAN single point (24 atoms, 121 k-points, cell with vacuum): 22 s on 16 vCPUs (AMD EPYC).", "r²SCAN relaxation in a fixed cell (32 atoms, 16 k-points, cell with vacuum, 5 steps): 4 s on one H100 GPU.", "r²SCAN relaxation in a fixed cell (24 atoms, 25 k-points, cell with vacuum, 7 steps): 23 s on 4 vCPUs (AMD EPYC 9R45).", "r²SCAN relaxation in a fixed cell, 2 runs (cell with vacuum): 32 s (48 atoms, 10 k-points, 6 steps) and 52 s (24 atoms, 64 k-points, 3 steps) on 16 vCPUs (Intel Xeon).", "r²SCAN relaxation in a fixed cell, 10 runs (cell with vacuum): from 29 s (80 atoms, 10 k-points, 5 steps) to 76 s (40 atoms, 64 k-points, 7 steps) on 16 vCPUs, summing to 6.9 min.", "r²SCAN single point with band energies, 5 runs (cell with vacuum): from 19 s (48 atoms, 20 k-points, bands at 16 k-points) to 2.3 min (80 atoms, 20 k-points, bands at 17 k-points) on 16 vCPUs, summing to 5.4 min.", "r²SCAN single point with band energies (8 atoms, 147 k-points, bands at 1 k-point): 8 s on 4 vCPUs (Intel Xeon).", "HSE06 single point with band energies (8 atoms, 147 k-points, bands at 2 k-points): 11 s on 16 vCPUs (AMD EPYC).", "HSE06 single point, 6 runs (cell with vacuum): from 16 s (24 atoms, 12 k-points) to 90 s (48 atoms, 8 k-points) on 16 vCPUs, summing to 5.1 min.", "Together these used 13 vCPU-hours and 4 s of an H100.", "These runs were for 6 cuts of its faces together."]}}